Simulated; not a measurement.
{"formula": "Pb4Zr3TiO12", "space_group": "I4mm", "property": "barrier to an ion's migration", "of": {"ion": "Pb", "charge": 2, "mechanism": "vacancy", "path": "the easiest that leads in all three directions"}, "method": {"name": "r²SCAN in a supercell, on paths from nudged elastic bands in the learned potential PET-MAD", "program": "The DFT code, with UPET 0.3.1 and ASE 3.30 for the paths", "known_error": "For doubly charged ions in crystals without moments we have compared only four barriers with measurements, which plain r²SCAN missed by 0.1 to 0.3 eV, three of them too low; the highest of those barriers is about 2.7 eV."}, "notes": ["The barrier is the least energy, above the lowest form of one isolated vacancy, at which the hops that were found join into one network in three directions. The energy to make the vacancy, its binding to other defects, and zero-point motion are left out.", "The supercell has 80 atoms and repeats every 11.5 Å, with the crystal's lattice held. The vacancy is made by removing Pb²⁺, against a uniform background charge, so no polaron goes with it.", "The potential's own values and the size corrections come from structures that the learned potential PET-MAD relaxed and DFT didn't. The potential was trained on r²SCAN, and has no notion of charge.", "Each energy has its own size correction, for the strain between the defect and its periodic copies, which the potential finds in a cell of 320 atoms. By a sum over point charges, the charge's interaction with its copies makes the barrier too high by about 0.8 eV divided by the static permittivity, which wasn't calculated.", "Fixed settings of the search for hops, unless a run says otherwise: BFGS relaxes the defect's forms to 0.015 eV/Å or for 150 steps, whichever comes first. A band starts with 5 to 9 images between its ends, and has springs of 1 eV/Å² and the improved tangent. FIRE moves it to 0.3 eV/Å or for 25 steps, and then, with its top image climbing and looser limits for the others, to 0.04 eV/Å or for 80 steps. A band that passes a resting place is split there. A top image that hasn't settled is then moved on its own, by BFGS. A hop is given up if its ends relax to other places, if over 0.12 eV/Å is left on its top image, or if an atom jumps over 2.2 Å between images. In a larger cell BFGS relaxes each form and saddle to 0.01 eV/Å or for 110 steps, with a saddle kept from moving along its band. Any band still running 120 minutes into the search is stopped, and so is any relaxation at 180 minutes.", "Fixed settings of DFT's correction of a hop: it takes up to 10 quasi-Newton steps, which start from the potential's force constants and move no atom over 0.2 Å. They end once the next is predicted to change the energy by under 0.02 eV, or 0.06 after the last that is allowed, and that change is added. A saddle whose first forces reach 0.15 eV/Å (rms) is also tested by a step off it, if any step is left.", "The values leave out spin–orbit coupling.", "The remaining notes are on the crystal's structure and ground state.", "The gap in r²SCAN is typically 20 to 30% too narrow, by our tests.", "With spin–orbit coupling a gap in r²SCAN is usually too narrow, so it needn't be nearer the real one than the gap without."], "caution": "Some of these results are doubtful; see the notes after them.", "structure": {"cell": {"a": 8.148, "c": 8.56}, "sites": [["Pb", "8c", 0.2385, 0.2385, 0], ["Zr", "2a", 0, 0, 0.2901], ["Zr", "4b", 0, 0.5, 0.2836], ["Ti", "2a", 0, 0, 0.774], ["O", "2a", 0, 0, 0.0598], ["O", "2a", 0, 0, 0.57], ["O", "4b", 0, 0.5, 0.0535], ["O", "8d", 0.2405, 0, 0.8204], ["O", "8d", 0.2511, 0, 0.3276]], "relaxed_in": "r²SCAN", "starting_structure": "an ordered model of a disordered alloy, made by putting other elements into a structure from the Materials Project or the Crystallography Open Database and relaxing it with the learned potential PET-OMat"}, "values": {"barrier_in_all_three_directions_eV": 3.6, "hops_calculated_in_DFT": [{"between": "two Pb sites", "length_Å": 4.29, "saddle_above_the_lowest_form_eV": 3.6}], "neighbours_of_the_moving_ion": {"at_the_limiting_saddle": "4 O at 2.25 to 2.42 Å and 1 Ti at 3.03 Å", "nearest_other_atom_there": "Zr at 3.09 Å", "nearest_O_there_had_they_not_moved": "1.91 to 2.17 Å", "nearest_O_when_it_is_on_its_lattice_site": "5 at 2.48 to 2.80 Å"}, "size_correction_in_the_barrier_eV": 0.03, "by_the_learned_potential_alone": {"barrier_in_all_three_directions_eV": 3.28, "energies_along_the_limiting_hop_without_size_correction_eV": [0.01, 0.2, 1.78, 3.25, 1.76, 0.7, 0.36, 0.16, 0.0], "limiting_hop_bows_by_Å": 0.3}}, "ground_state": {"method": "r²SCAN", "program": "dft", "energy_above_hull_meV_per_atom": 40, "magnetic_order": "none"}, "notes_on_the_results": {"notes": ["In PET-MAD the perfect supercell is slightly unstable: relaxed from small random shifts, its atoms end up to 0.25 Å from their sites, and its energy falls by 2.6 meV per atom, or 0.21 eV in all. The hops are those of the distorted supercell, with one of each kind standing for the rest.", "The path also needs 1 other kind of hop, with a lower saddle, which this calculation left to the potential.", "On the potential's vacancy and saddle, r²SCAN found forces of 0.77 eV/Å (rms). Relaxing them in r²SCAN moved atoms by up to 0.34 Å. That took 1 step for the vacancy and 5 steps for the saddle.", "The easiest path, which crosses the crystal in the ab plane, takes 2.89 eV, by a calculation that rests partly on structures which only the potential relaxed.", "The potential's own barrier is rough, as any over 3 eV is, since a potential learns few cells that are so squeezed.", "In the supercell the potential has 2.87 eV for the saddle that limits its own easiest path, and on the same structures, with no atom moved, a second potential, PET-OMat, has 2.63 eV.", "The search follows a limited number of forms and hops, and can miss a lower path. Of 8 candidate hops, 3 were followed to a saddle.", "The remaining notes are on the crystal's structure and ground state.", "Another structure of this formula, one from the Materials Project in space group Pm, lies 9 meV per atom below the crystal."]}, "run_times": {"this_property": ["The learned potential PET-MAD, relaxations and nudged elastic bands for a vacancy's hops (79 atoms, at least 3 paths, minima and saddles relaxed again with 319 atoms): 22 min on 16 vCPUs (AMD EPYC).", "The learned potential PET-MAD, finite-difference Hessian to precondition DFT's steps, 2 runs (79 atoms): 67 to 69 s each on 4 vCPUs (Intel Xeon).", "r²SCAN single point, 9 runs (79 atoms, 1 k-point, charged cell): 24 to 37 s each on 4 vCPUs (AMD EPYC), summing to 4.6 min.", "Together these used 6.3 vCPU-hours."]}}